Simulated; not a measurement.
{"formula": "SrGaH5", "space_group": "Pnma", "property": "band gap", "method": {"name": "HSE06, without phonons or spin–orbit coupling, but for the values that name the coupling", "program": "dft"}, "notes": ["HSE06's band edges were sought on its k-mesh, at points where the ground state's bands lie at or near their edges, and where its own levels pointed to a narrower gap. So a place that symmetry doesn't fix is usually taken from those bands, and is only rough.", "Coordinates of k are in the reciprocal axes of the conventional cell."], "structure": {"cell": {"a": 8.53, "b": 4.708, "c": 8.775}, "sites": [["Sr", "4c", 0.0065, 0.25, 0.1839], ["Ga", "4c", 0.1647, 0.25, 0.5835], ["H", "4c", 0.023, 0.25, 0.9118], ["H", "4c", 0.2159, 0.25, 0.41], ["H", "4c", 0.479, 0.25, 0.9028], ["H", "8d", 0.2253, 0.5235, 0.6691]], "relaxed_in": "r²SCAN", "starting_structure": "a calculated one from the Materials Project"}, "values": {"band_gap_eV": 4.6, "gap_type": "indirect", "valence_top_at": "near k = (0, 0.33, 0.08)", "conduction_bottom_at": "Γ", "least_direct_gap_eV": 4.74, "least_direct_gap_at": "Γ", "band_gap_with_spin_orbit_eV": 4.6}, "ground_state": {"method": "r²SCAN", "program": "dft", "energy_above_hull_meV_per_atom": 24, "band_gap_eV": 3.92, "magnetic_order": "none"}, "notes_on_the_results": {"notes": ["Spin–orbit coupling doesn't change the gap in r²SCAN on this structure, and so is taken not to change HSE06's."], "on_the_method": {"known_error": "In our tests on crystals other than halides to which it gave 4 to 6 eV, HSE06 missed 14 measured band gaps by 0.4 eV on average, nearly always too narrow, and 28 edges of absorption by as much, either way."}}, "run_times": {"this_property": ["HSE06 single point with band energies (28 atoms, 16 k-points, bands at 2 k-points): 23 s on 16 vCPUs (AMD EPYC).", "r²SCAN+SOC single point with band energies (28 atoms, 24 k-points, with a search for the band edges over many further k-points): 12 s on 16 vCPUs (AMD EPYC).", "Together these used 9.3 vCPU-minutes.", "Of these, the runs added for a study of the band edges with spin–orbit coupling (methods run: r²SCAN+SOC) used 3.2 vCPU-minutes.", "A calculation may also rest on runs that weren't added for it."]}}